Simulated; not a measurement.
{"formula": "MnScInS3", "space_group": "Cmcm", "property": "Bader charges", "method": {"name": "r²SCAN, with Bader's analysis of the density", "program": "our DFT code", "known_error": "In our tests on over 100 crystals, our DFT code's and VASP's mean charges of an element differed by 0.01 e in the median, and by about 0.3 e at most, in perchlorates, where our DFT code's match a calculation with all the electrons."}, "notes": ["Sites are numbered by element in the order of the structure's list, and are given only where an element's atoms differ by 0.05 e or more.", "A Bader charge is not an oxidation state: in a salt it's usually smaller, and in an alloy it also counts how the atoms share the space.", "Our own script averages the atoms' charges, and gives any maximum of the density on a bond between two like atoms of a non-metal or metalloid to those atoms.", "The remaining notes are on the crystal's structure and ground state.", "r²SCAN can choose the wrong magnetic order, or give one to a crystal that really has none."], "caution": "The crystal's structure or ground state is in some doubt; see the notes after the results.", "values": {"mean_charges_e": {"Mn": 1.12, "Sc": 1.86, "In": 0.72, "S": -1.23}, "charges_of_unlike_sites_e": {"S1": -1.27, "S2": -1.21}, "mean_basin_volumes_Å3": {"Mn": 12.6, "Sc": 10.1, "In": 27.1, "S": 27.6}}, "structure": {"cell": {"a": 3.764, "b": 13.744, "c": 10.255}, "sites": [["Mn", "4c", 0, 0.4275, 0.25], ["Sc", "4a", 0, 0, 0], ["In", "4c", 0, 0.7163, 0.25], ["S", "4c", 0, 0.0414, 0.25], ["S", "8f", 0, 0.373, 0.0347]], "relaxed_in": "r²SCAN", "starting_structure": "a calculated one from the Alexandria database"}, "ground_state": {"method": "r²SCAN", "program": "our DFT code", "energy_above_hull_meV_per_atom": 93, "magnetic_order": "antiferromagnetic"}, "notes_on_the_results": {"notes": ["The remaining notes are on the crystal's structure and ground state.", "Without a U, the gap in r²SCAN of a compound with moments on an open d shell can be several times too narrow."]}, "run_times": {"this_property": ["Our DFT code, r²SCAN single point with Bader charges (24 atoms, 90 k-points, spin-polarised): 41 s on 16 vCPUs (AMD EPYC)."]}}